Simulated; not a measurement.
{"formula": "Ac2FeIrO8", "space_group": "P-1", "property": "relaxed structure and formation energy", "method": {"name": "r²SCAN+U (U = 2.5 eV on Fe)", "program": "dft", "known_error": "On oxides and halides with a U in our tests, it missed measured formation enthalpies by 0.03 eV per atom and volumes by 1% on average."}, "notes": ["DFT took every step of the relaxation. No distortion of lower symmetry was looked for, except any that an order of spins or orbitals brings, so the crystal may be unstable against one.", "The values with spin–orbit coupling rest on a further run, with no atom moved and the spins started along c. All the others leave it out.", "The hull is built from a list of measured and predicted phases of these elements, in the same method. Most of those were relaxed by a learned potential and then loosely by DFT, which in a few left the potential's cell as it was.", "The energies of the metals with a U, and of O₂, F₂ and Cl₂, each have a shift that is fitted to measured formation enthalpies.", "A label such as O1 counts that element's sites, in the structure's order.", "The formation energy is relative to Fe's fitted energy, fcc Ac, fcc Ir and O₂'s fitted energy.", "Our list of phases has no other structure of this formula, so none was compared.", "Actinium has no stable isotope, so this crystal is radioactive.", "Its gap is called direct or indirect in the zone of the magnetic cell, which is twice as large as the crystal's primitive cell and folds its bands.", "The magnetic orders were compared without spin–orbit coupling, which is strong on Ir, and can change which is lowest.", "r²SCAN+U can choose the wrong magnetic order, or give one to a crystal that really has none."], "caution": "Some of these results are doubtful; see the notes after them.", "values": {"formation_energy_eV_per_atom": -2.116, "energy_above_hull_meV_per_atom": 173, "band_gap_eV": 0.29, "gap_is_direct": false, "least_direct_gap_eV": 0.36, "density_g_per_cm3": 8.34, "volume_Å3_per_atom": 13.77, "magnetic_order": "antiferromagnetic", "kind_of_order_is_decided_in_this_method": true, "net_moment_μB_per_formula_unit": 0.0, "formation_energy_with_spin_orbit_eV_per_atom": -2.121, "band_gap_with_spin_orbit_eV": 0.26, "dimensions_of_bonding": 3, "is_polar": false, "nearest_neighbours_Å": {"Fe–O": 1.8, "Ir–O": 1.9, "Ac–O": 2.47}, "neighbours": {"Fe": "4 O (2 at 1.80 and 2 at 1.90 Å) [FeO₄ square]", "Ac": "11 O at 2.47 to 3.03 Å", "Ir": "6 O (4 at 1.90 and 2 at 2.02 Å) [IrO₆ octahedron, angles 83 to 97°]", "O1": "1 Fe at 1.80 Å and 3 Ac (1 at 2.51, 1 at 2.73 and 1 at 2.82 Å)", "O2": "1 Ir at 1.90 Å and 3 Ac (1 at 2.68, 1 at 2.82 and 1 at 3.03 Å)", "O3": "1 Fe at 1.90 Å, 1 Ir at 2.02 Å (Fe–O–Ir 124°) and 2 Ac at 2.61 and 2.98 Å", "O4": "1 Ir at 1.90 Å and 3 Ac (1 at 2.47, 1 at 2.50 and 1 at 3.02 Å)"}, "shortest_distances_of_other_pairs_Å": {"Ac–Ir": 3.38, "Fe–Ac": 3.45, "Fe–Ir": 3.46, "Ac–Ac": 3.8}, "lowest_mixture_of_other_formulas": [{"formula": "Ac2IrO6", "space_group": "P2_1/c", "share_of_atoms": 0.45, "formation_energy_eV_per_atom": -2.58, "structure_is_from": "Alexandria"}, {"formula": "AcFeO3", "space_group": "R-3c", "share_of_atoms": 0.333, "formation_energy_eV_per_atom": -2.849, "structure_is_by_analogy": true}, {"formula": "FeIr2O6", "space_group": "P4_2/mnm", "share_of_atoms": 0.15, "formation_energy_eV_per_atom": -1.194, "structure_is_from": "our own calculations"}, {"formula": "O2", "share_of_atoms": 0.067}], "energy_above_that_mixture_meV_per_atom": 173, "lower_form_from_a_second_start": {"space_group": "P-1", "cell": {"a": 4.492, "b": 5.297, "c": 7.147, "alpha": 95.88, "beta": 87.04, "gamma": 96.18}, "sites": [["Fe", "1a", 0, 0, 0], ["Ac", "2i", 0.3086, 0.5167, 0.7553], ["Ir", "1b", 0, 0, 0.5], ["O", "2i", 0.2006, 0.3153, 0.0588], ["O", "2i", 0.1885, 0.7173, 0.3961], ["O", "2i", 0.177, 0.998, 0.7534], ["O", "2i", 0.3211, 0.2225, 0.4376]]}}, "structure": {"cell": {"a": 4.338, "b": 5.538, "c": 6.912, "alpha": 93.1, "beta": 89.93, "gamma": 94.95}, "sites": [["Fe", "1a", 0, 0, 0], ["Ac", "2i", 0.2858, 0.5196, 0.7399], ["Ir", "1b", 0, 0, 0.5], ["O", "2i", 0.1817, 0.3017, 0.0461], ["O", "2i", 0.2243, 0.7656, 0.362], ["O", "2i", 0.2084, 0.982, 0.7589], ["O", "2i", 0.2663, 0.272, 0.432]], "relaxed_in": "r²SCAN+U (U = 2.5 eV on Fe)", "before_relaxation": {"source": "a calculated one from the Alexandria database", "space_group": "P-1", "cell": {"a": 4.341, "b": 5.608, "c": 6.944, "alpha": 92.46, "beta": 90.72, "gamma": 96.43}, "sites": [["Fe", "1a", 0, 0, 0], ["Ac", "2i", 0.2856, 0.5237, 0.7487], ["Ir", "1b", 0, 0, 0.5], ["O", "2i", 0.201, 0.3106, 0.0497], ["O", "2i", 0.2202, 0.7986, 0.3353], ["O", "2i", 0.2352, 0.9676, 0.7436], ["O", "2i", 0.2536, 0.2895, 0.4403]]}}, "notes_on_the_results": {"notes": ["Through its 4 O, Fe shares edges with 4 Ac, and corners with 2 Ac and 2 Ir. Through its 11 O, Ac shares faces with 4 Ac and 2 Ir, edges with 2 Fe and 2 Ac, and corners with 1 Fe, 2 Ac and 2 Ir. Through its 6 O, Ir shares faces with 4 Ac, and corners with 2 Fe and 4 Ac.", "Started from a learned potential's guess instead, DFT relaxes the crystal into another form, with space group P-1 and 14.00 Å³ per atom, which is 31 meV per atom lower, and which the energy above the hull doesn't count. That form is antiferromagnetic, with moments of up to 2.59 μB within atomic spheres.", "Neighbours in that form: Fe has 4 O (2 at 1.83 and 2 at 1.90 Å) and 2 Ac at 3.34 Å [FeO₄ square]. Ac has 10 O at 2.50 to 2.97 Å, 1 Fe at 3.34 Å and 1 Ir at 3.34 Å [1 more O at 3.67 Å]. Ir has 6 O (2 at 1.83, 2 at 1.87 and 2 at 2.02 Å) [IrO₆ octahedron, uneven bonds, angles 87 to 93°]. O1 has 1 Fe at 1.83 Å and 3 Ac (1 at 2.52, 1 at 2.66 and 1 at 2.77 Å). O2 has 1 Ir at 1.87 Å and 3 Ac (1 at 2.66, 1 at 2.81 and 1 at 2.97 Å). O3 has 1 Fe at 1.90 Å, 1 Ir at 2.02 Å (Fe–O–Ir 132°) and 2 Ac at 2.68 and 2.75 Å. O4 has 1 Ir at 1.83 Å and 2 Ac at 2.50 and 2.62 Å. The shortest Fe–Ir distance is 3.57 Å and Ac–Ac 3.95 Å.", "The other values and the later notes are of the crystal, and not of that form.", "Occupations of the d shells' natural orbitals, out of 1 for each spin, with U = 2.5 eV on Fe: Fe, majority 1.00 × 2, 0.99, 0.98, 0.73 and minority 0.40, 0.29, 0.22, 0.18, 0.08.", "The electrons with a U may settle in several states, and this is the lowest that a search found in this cell.", "Spin–orbit coupling changes the gap by at most a third, and on average narrows the direct gaps by under a third of the least one, so the bands are taken not to be inverted by it.", "The crystal has moments on Ir, which has no U, and in our tests on such compounds so narrow a gap in r²SCAN+U was typically a seventh of HSE06's."]}, "run_times": {"relaxation_and_ground_state": ["The learned potential PET-OMat, first guess at the structure, which DFT may not use (12 atoms): 7 s on 4 vCPUs (AMD EPYC).", "r²SCAN+U single point, 7 runs (12 atoms): from 64 s (160 k-points, light settings) to 2.1 min (60 k-points, spin-polarised) on 4 vCPUs (Intel Xeon), summing to 12 min.", "r²SCAN+U single point, 54 runs: from 12 s (24 atoms, 24 k-points, spin-polarised, light settings) to 12 min (24 atoms, 300 k-points, spin-polarised) on 16 vCPUs, summing to 81 min.", "r²SCAN+U search for the lowest filling of the orbitals, 4 runs (spin-polarised, light settings): from 75 s (24 atoms, 12 k-points) to 2.0 min (12 atoms, 18 k-points) on 4 vCPUs (Intel Xeon), summing to 6.0 min.", "r²SCAN+U relaxation, 8 runs (spin-polarised): from 2.4 min (24 atoms, 72 k-points, 8 steps) to 26 min (24 atoms, 140 k-points, 8 steps) on 16 vCPUs, summing to 77 min.", "r²SCAN+U single point with band energies, 3 runs (24 atoms, spin-polarised): from 74 s (36 k-points, bands at 13 k-points) to 9.3 min (280 k-points, bands at 203 k-points) on 16 vCPUs (Intel Xeon), summing to 17 min.", "r²SCAN+U+SOC single point with band energies, 2 runs (24 atoms, 36 k-points): 8.2 min (bands at 13 k-points) and 77 min (with a search for the band edges over many further k-points) on 16 vCPUs (Intel Xeon).", "Together these used 71 vCPU-hours."]}}